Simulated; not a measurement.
{"formula": "VCoPt2", "space_group": "P4/mmm", "property": "magnetic ground state among collinear orders", "method": {"name": "r²SCAN", "program": "dft", "known_error": "On metals of V to Ni other than oxides and halides in our tests, it told rightly whether a magnet has a net moment or is an antiferromagnet in 82 of 96, made strong magnets' net moments 14% too large on average, and gave moments to 13 of 22 that have no magnetic order. Its competing phases and elements may have used any of our builds. Put on one zero, their energies agreed within 0.13 meV per atom in nine of ten, but about one magnetic run in fifty ended in another state."}, "notes": ["The moments are spins alone, and a site's is that within a sphere whose radius is about 0.4 of its atom's shortest bond.", "The values with spin–orbit coupling rest on a further run, with no atom moved and the spins started along c. All the others leave it out.", "The polarisation is averaged over about 0.1 eV.", "Moments that are too large can reverse the polarisation's sign, as they do in iron.", "r²SCAN puts the magnetic metals Cr, Fe and Co too low in energy beside many of their compounds, so one that has been made can seem unstable, most of all where that element is among its competing phases.", "In our tests r²SCAN made most magnetic metals' net moments too large, a few by over half. A weak moment can be several times too large, and even a large one may not be real."], "caution": "Some of these results are doubtful; see the notes after them.", "values": {"magnetic_order": "ferrimagnetic", "kind_of_order_is_decided_in_this_method": true, "net_moment_μB_per_formula_unit": 0.12, "magnetisation_T": 0.025, "site_moments_μB": {"V": 1.85, "Co": -1.81, "Pt": -0.15}, "spin_polarisation_at_fermi_level_percent": 79, "with_spin_orbit": {"sizes_of_spin_moments_μB": {"V": 1.83, "Co": 1.79}, "net_spin_moment_μB_per_formula_unit": 0.1}, "without_it_on_the_same_k_points": {"sizes_of_spin_moments_μB": {"V": 1.85, "Co": 1.81}, "net_spin_moment_μB_per_formula_unit": 0.11}, "list_of_orders": [{"order": "the ground state's order (spins opposed in all of the Co–V pairs at 2.70 Å, none of the V–V pairs at 3.76 Å and none at 3.82 Å)", "energy_meV_per_magnetic_atom": -121}, {"order": "spins opposed in all of the Co–V pairs at 2.70 Å, all of the V–V pairs at 3.76 Å and none at 3.82 Å (1.3 μB on V)", "energy_meV_per_magnetic_atom": -85}, {"order": "spins opposed in half of the Co–V pairs at 2.70 Å, all of the V–V pairs at 3.76 Å and all at 3.82 Å (1.3 μB on V)", "energy_meV_per_magnetic_atom": -56}, {"order": "parallel spins (0.8 μB on V)", "energy_meV_per_magnetic_atom": 0}]}, "structure": {"cell": {"a": 3.82, "c": 3.778}, "sites": [["V", "1a", 0, 0, 0], ["Co", "1c", 0.5, 0.5, 0], ["Pt", "2e", 0, 0.5, 0.5]], "relaxed_in": "r²SCAN", "starting_structure": "a calculated one from the Alexandria database"}, "ground_state": {"method": "r²SCAN", "program": "dft", "energy_above_hull_meV_per_atom": 30}, "notes_on_the_results": {"notes": ["By their coarse meshes of k-points, the list's energies can be several meV off.", "Spins are opposed in all of the Co–V pairs at 2.70 Å and in none of the Co–Co pairs at 3.78 Å.", "This is the lowest state found from 11 collinear starts. The list's distances and energies, per V or Co atom, are from rougher runs with fewer k-points, on the structure relaxed from parallel spins. With the two compared states relaxed and with the full k-points, this state lies 124 meV per V or Co atom below parallel spins. The list leaves out further states, from −55 up."]}}